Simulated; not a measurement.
{"formula": "S", "space_group": "R-3", "property": "relaxed structure and ground state", "method": {"name": "r²SCANh", "program": "dft", "in_general": "The crystal is relaxed with density functional theory in a plane-wave PAW code, using r²SCANh, a hybrid of r²SCAN with a tenth of exact exchange, with spin. DFT starts from a learned potential's guess (PET-MAD or PET-OMat) where that lies near the starting structure, and from the starting structure too where the guess goes far. A few collinear magnetic orders are tried wherever a moment survives, and the relaxation keeps the starting symmetry unless such an order lowers it. All this is at 0 K, for perfectly ordered crystals, without zero-point energy, spin–orbit coupling, a Hubbard U or long-range dispersion forces. Here r²SCAN relaxes each crystal first and searches its magnetic orders. r²SCANh then relaxes it again on a coarser k-mesh, and its energy is corrected to the usual mesh by the change that r²SCAN shows between the two. That leaves an error of about 2 meV per atom in an insulator, and up to 20 in a metal. Where both functionals give a crystal no moments and a gap of over 0.15 eV, and r²SCAN shows that the coarser mesh displaces its structure, that is corrected in the same way."}, "structure": {"cell": {"a": 10.941, "c": 4.453}, "sites": [["S", "18f", 0.0424, 0.1873, 0.0992]], "relaxed_in": "r²SCANh", "starting_structure": "a measured one from the Crystallography Open Database", "before_relaxation": {"space_group": "R-3", "cell": {"a": 10.818, "c": 4.28}, "sites": [["S", "18f", 0.0428, 0.1882, 0.1055]]}}, "values": {"volume_Å3_per_atom": 25.64, "density_g_per_cm3": 2.08, "formation_energy_eV_per_atom": 0.049, "band_gap_eV": 3.06, "least_direct_gap_eV": 3.15, "magnetic_order": "none"}, "measured": ["Measured at an unlisted temperature: a = 10.818 Å and c = 4.280 Å (Donohue et al., Journal of the American Chemical Society, 1961; COD 9012311). The relaxed volume is 6.4% larger. In the measured cell, the relaxed fractional coordinates put every atom within 0.03 Å of its measured place."], "notes_on_the_results": {"notes": ["Relaxed S: space group R-3, 6 atoms in the primitive cell, 25.64 Å³ per atom, 2.08 g/cm³", "Neighbours: S has 2 S at 2.06 Å (103° apart).", "The strongest bonds, judged by their lengths, form separate S₆ groups, and the shortest contact between those is S–S at 3.57 Å.", "Formation energy: 0.049 eV per atom, from orthorhombic S₈ (space group Fddd).", "Magnetism: no moments.", "r²SCAN had relaxed the crystal to 25.44 Å³ per atom.", "Band gap (r²SCANh): 3.06 eV, indirect, from the zone-boundary point k = (0, 1, 0.5) to a point near k = (0.51, −0.44, 0.15). The least direct gap is 3.15 eV, at the zone-boundary point k = (0, 1, 0.5). On this structure r²SCAN's gap is 2.38 eV, and its least direct gap is 2.47 eV. Here k is in the reciprocal axes of the conventional cell."]}, "run_times": {"this_calculation": ["r²SCAN single point, 3 runs (6 atoms): from 3 s (54 k-points) to 5 s (320 k-points) on 4 vCPUs (Intel Xeon), summing to 13 s.", "r²SCAN relaxation (6 atoms, 56 k-points, 10 steps): 7 s on 4 vCPUs (AMD EPYC).", "r²SCAN relaxation (6 atoms, 320 k-points, 2 steps): 4 s on 16 vCPUs (AMD EPYC).", "r²SCANh relaxation (6 atoms, 54 k-points, 8 steps): 17 s on 16 vCPUs (AMD EPYC).", "r²SCAN single point with band energies, 3 runs (6 atoms, 80 k-points): from 4 s (bands at 22 k-points) to 6 s (bands at 79 k-points) on 4 vCPUs (Intel Xeon), summing to 14 s.", "r²SCANh single point with band energies (6 atoms, 80 k-points, bands at 2 k-points): 21 s on 16 vCPUs (Intel Xeon).", "Together these used 13 vCPU-minutes."]}}